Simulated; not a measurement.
{"property": "migration barrier of a dopant or an impurity", "host": "GaP", "host_structure": "zinc-blende", "guest": "H", "defect": "interstitial H", "charge": -1, "unpaired_electrons": 0, "choice_of_charge": "A rough first look in r²SCAN tried the charges +1 and −1. This one was taken as the lowest of those over part of the gap. It needn't be the stable one at a given Fermi level.", "definition": "The highest point of the lowest path that was found on which the guest can travel without end in at least one direction, counted from the defect's lowest form (a form is a relaxed local minimum), at a fixed charge and spin. As for diffusion in equilibrium, the path needn't pass through that form, though a guest that starts there has to get out of it first. The guest may take a host atom's site while that atom stays beside it (within 3.3 Å for the lowest form, unless the path has a lower one, and about 4.7 Å on the way, or 0.3 Å more in the larger cell). It leaves out the energy to form the defect, and any trapping at others.", "method": "Plane-wave PAW DFT in our DFT code, on the host's r²SCAN lattice, with the supercell fixed and all atoms free. Forms were relaxed from many starts and joined by climbing-image elastic bands, in r²SCAN at 420 eV, in 64 sites with 2×2×2 k-points. The search then went on from its low forms and hops in 216 sites with one mean-value k-point. In all it took 66 relaxations and 48 bands in r²SCAN. r²SCAN's barrier is from single points on the deciding structures, at 520 eV with 2×2×2 k-points. HSE06's adds to each of those the change from r²SCAN to HSE06 in the 64-site cell, where both relaxed the forms and the bands. HSE06 had no search of its own. The barrier has no spin polarisation. Single points at 420 eV, with the searches' k-points, then tested the lowest form and the highest saddle against r²SCAN's triplet and, if that lay under 2.5 eV above, against a start with opposite spins. Warnings about magnetism can come from those. A charged cell has a uniform background, and no correction, which would nearly cancel in a barrier. There is no zero-point, thermal, spin–orbit or added dispersion term.", "known_errors": "Against measured barriers of interstitials, r²SCAN missed 13 in covalent semiconductors, mostly silicon, by 0.11 eV on average (at worst 0.75 too low); 5 of H, Li and He in TiO₂, SnO₂ and In₂O₃ by 0.42 eV on average (at worst 1.15 too low); and 10 loosely measured ones, most in nitrides, by 0.43 eV on average (at worst 1.15 too low). HSE06 did about as well. None was of a halogen or in HfO₂, ZrO₂ or Al₂O₃, and a measured barrier can include trapping or be along a harder direction. The search can miss a lower form or path. A second one, with other random starts and twice the effort, moved 3 of 97 barriers by over 0.1 eV. VASP, on the same structures, came within 0.02 eV of 18 r²SCAN barriers of closed-shell defects in hosts with a gap, on average, and 0.11 at worst.", "migration_barrier_eV": {"r2SCAN": 0.96, "HSE06": 1.0}, "r2SCAN_barrier_is_for_travel": "in all three dimensions", "directions": {"about": "These are r²SCAN's as relaxed, and those by extent count from form A. Directions and planes are in the conventional cell, and stand for their equivalents, which together may span more dimensions than one path does. All but the lowest had a lighter search, and so are upper bounds.", "r2SCAN_barriers_by_extent_of_travel_eV": {"in all three dimensions": 0.94}}, "path": {"about": "Structures and energies here are r²SCAN's as relaxed, before the final single points, and energies count from form A. A letter stands for all of a form's copies by symmetry, and a hop may be taken either way. Up to five of the lowest forms are listed, with those on the path. Other atoms than those named may lie well off their sites.", "forms": {"A": {"r2SCAN_energy_eV": 0.0, "is": "H between the sites. Nearest to the guest are 1 Ga at 1.71 Å."}, "B": {"r2SCAN_energy_eV": 0.6, "is": "H between the sites. Nearest to the guest are 1 P at 1.56 Å."}, "C": {"r2SCAN_energy_eV": 0.73, "is": "H between the sites. Nearest to the guest are 4 P at 2.27 to 2.41 Å and 6 Ga at 2.67 to 2.77 Å."}, "D": {"r2SCAN_energy_eV": 1.12, "is": "H between the sites, with a displaced P atom 2.1 Å from it. Nearest to the guest are 1 Ga at 1.54 Å and 1 P at 2.06 Å."}}, "hops": [{"hop": 1, "between": ["A", "B"], "largest_moves": "H by 2.2 Å", "r2SCAN_energies_along_it_eV": [0.01, 0.01, 0.66, 0.94, 0.81, 0.72, 0.6], "is_the_highest": true}], "a_sequence_of_hops_that_repeats": [1, 1], "at_the_highest_saddle": "Nearest to the guest are 1 Ga at 1.77 Å."}, "r2SCAN_as_relaxed_by_sites_in_the_supercell_eV": {"64": 0.97, "216": 0.94, "64, for the larger cell's form and saddle": 0.97}, "structures": {"about": "The cells are the host's r²SCAN ones. The atoms are those within 4.5 Å of the guest, in Å from it, as r²SCAN relaxed them. The saddle needn't lie beside the lowest form.", "space_group": "F-43m (216)", "conventional_cell_ang": [[5.451, 0.0, 0.0], [0.0, 5.451, 0.0], [0.0, 0.0, 5.451]], "supercell_ang": [[0.0, -16.353, 0.0], [-16.353, 0.0, 0.0], [0.0, 0.0, -16.353]], "lowest_form": ["H 0.00 0.00 0.00", "Ga 0.98 -0.99 0.98", "Ga 1.28 1.41 -1.41", "Ga -1.41 1.41 1.28", "Ga -1.41 -1.28 -1.41", "P 2.75 0.11 -0.11", "P -0.11 0.11 2.75", "P -0.11 -2.75 -0.11", "P -0.07 0.07 -2.82", "P -2.82 0.07 -0.07", "P -0.07 2.82 -0.07", "P 2.54 -2.54 2.54", "Ga 4.05 -1.29 -1.45", "Ga 4.05 1.45 1.29", "Ga -1.45 -1.29 4.05", "Ga 1.29 1.45 4.05", "Ga 1.29 -4.05 -1.45", "Ga -1.45 -4.05 1.29"], "highest_saddle": ["H 0.00 0.00 0.00", "Ga 0.11 -0.11 1.77", "P -1.39 -1.66 0.80", "P 1.66 1.39 0.80", "P -1.21 1.21 -1.92", "Ga -2.59 -0.19 -0.60", "Ga 0.19 2.59 -0.60", "P 1.47 -1.47 -1.91", "Ga 0.07 -2.86 -0.59", "Ga 2.86 -0.07 -0.59", "Ga 0.13 -0.13 -3.31", "P -1.19 1.19 3.35", "P 1.44 -1.44 3.35", "P -3.96 1.22 0.73", "P -1.22 3.96 0.73", "Ga -2.59 2.59 2.08"]}, "warnings_in_any_run_including_those_set_aside": {"cutoff_below_recommended": "The cutoff of 420 eV is below the recommended 500 eV.", "neb_end_point": "The last end point has a residual force of 0.0788 eV/Å, so the barrier from this end point is underestimated.", "lost_moment": "An atom or the cell lost its initial magnetic moment."}, "run_times": ["a first look at one charge, with several r²SCAN relaxations side by side, in our DFT code (65 atoms): 349 s on 16 vCPUs (AMD EPYC).", "a stretch of the search, which is many r²SCAN relaxations and elastic bands, in our DFT code, 3 runs (65 to 217 atoms): 2,839 to 6,499 s each on 16 vCPUs (AMD EPYC).", "r²SCAN single point, in our DFT code, 2 runs (65 atoms): 45 to 56 s each on 16 vCPUs (AMD EPYC).", "r²SCAN single point, at the higher cutoff and on the finer mesh, in our DFT code, 2 runs (217 atoms): 290 to 318 s each on 16 vCPUs (AMD EPYC).", "relaxations in r²SCAN and then in HSE06, in our DFT code (65 atoms): 152 s on 16 vCPUs (AMD EPYC).", "elastic bands in r²SCAN and then in HSE06, with their ends' relaxations, in our DFT code (65 atoms): 759 s on 16 vCPUs (AMD EPYC).", "HSE06 single point, in our DFT code (65 atoms): 130 s on 16 vCPUs (AMD EPYC).", "r²SCAN single points that test a closed shell against spin-polarised states, in our DFT code (217 atoms): 663 s on 16 vCPUs (AMD EPYC).", "r²SCAN and HSE06 single points that test a closed shell against spin-polarised states, in our DFT code, 2 runs (65 atoms): 830 to 898 s each on 16 vCPUs (AMD EPYC)."]}